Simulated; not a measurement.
{"formula": "Co(AsF3)2(AsF6)2", "space_group": "P2_1/c", "property": "refractive index and optical absorption", "method": {"name": "r²SCAN+U+rVV10 by independent particles, moved to HSE06's gap, without excitons, local fields, phonons or spin–orbit coupling", "program": "dft", "known_error": "We have no test on magnets, and in our tests on 54 other crystals with direct gaps over 1.2 eV, it missed the refractive index measured below the gap by 3% on average."}, "notes": ["In a magnet one shift for all transitions is crude, and those within an ion's own shell, which colour many such crystals, are missing. Local fields would lower the index and the absorption most for light polarised perpendicular to its layers. In our tests on four layered semiconductors, that index less the one within the layers was 0.2 to 0.6 too high, so a large birefringence may be half the real one, and a small one many times too small or of the wrong sign.", "The onsets share the error of HSE06's gap. In our tests on 44 magnetic insulators of 3d metals, HSE06 missed the measured gap, mostly an edge of absorption, by 0.7 eV on average, and was usually too wide.", "The remaining notes are on the crystal's structure and ground state.", "In our tests on five chlorides and bromides, the gap in r²SCAN with a U was up to 1.5 eV too narrow. We have tested no fluoride, whose gap may be several eV too narrow.", "r²SCAN+U+rVV10 can choose the wrong magnetic order, or give one to a crystal that really has none."], "caution": "Some of these results are doubtful; see the notes after them.", "values": {"refractive_index_at_long_wavelengths": 1.5, "electronic_permittivity": 2.24, "refractive_index_at_589_nm": 1.51, "refractive_index_at_589_nm_by_polarisation": {"at 32° from c": 1.51, "along b": 1.51, "at 11° from a": 1.52}, "birefringence_at_long_wavelengths": 0.01, "birefringence_at_589_nm": 0.01, "abbe_number": 64, "onset_of_direct_absorption_at_1_per_μm_eV": 6.59, "onset_above_band_gap_eV": 1.29, "onset_of_direct_absorption_at_10_per_μm_eV": 6.88, "direct_absorption_at_589_nm_per_μm": 0, "efficiency_of_an_ideal_solar_cell_0.5_μm_thick_by_direct_absorption_percent": 0.0}, "structure": {"cell": {"a": 7.111, "b": 12.17, "c": 9.783, "beta": 133.21}, "sites": [["Co", "2a", 0, 0, 0], ["As", "2b", 0.5, 0, 0], ["As", "2d", 0.5, 0, 0.5], ["As", "4e", 0.0831, 0.2083, 0.5542], ["F", "4e", 0.0239, 0.1581, 0.9465], ["F", "4e", 0.0552, 0.7499, 0.3641], ["F", "4e", 0.2039, 0.0392, 0.2714], ["F", "4e", 0.2143, 0.0447, 0.7843], ["F", "4e", 0.3283, 0.5437, 0.5632], ["F", "4e", 0.3283, 0.5432, 0.0553], ["F", "4e", 0.3889, 0.2464, 0.7536], ["F", "4e", 0.4549, 0.6265, 0.4059], ["F", "4e", 0.4805, 0.6288, 0.92]], "relaxed_in": "r²SCAN+U+rVV10 (U = 2.3 eV on Co)", "starting_structure": "a calculated one from the Materials Project"}, "ground_state": {"method": "r²SCAN+U+rVV10", "program": "dft", "energy_above_hull_meV_per_atom": 0, "magnetic_order": "ferromagnetic", "kind_of_order_is_decided_in_this_method": false}, "notes_on_the_results": {"notes": ["Every transition is moved up by 1.18 eV, which makes the least direct gap 5.30 eV, as in HSE06. That is also its band gap.", "The transition across r²SCAN+U+rVV10's least direct gap, at Γ, is forbidden or nearly so: its Kane energy 2|p|²/m is under 0.01 eV. The first transition at that point whose mean Kane energy is 1 eV or more lies 1.96 eV higher.", "Direct absorption that is under 1 per μm, but can still matter in a thick piece, begins at the least direct gap of 5.30 eV.", "Some polarisation reaches 1 per μm at 6.10 eV, but from 6.14 to 6.55 eV none does, and only at 6.67 eV do they all. The first polarisation lies at 14° from a and the last along b, 90° apart. In between, the strongest absorption falls back to 0.12 per μm, at 6.43 eV.", "Up to 12 eV, the mean ε₂, smoothed, has peaks of 0.64 at 7.2 eV, 2.4 at 8.7 eV and 1.7 at 10.3 eV.", "A weaker band lies below the main absorption, and the onset at 1 per μm may be either's.", "The remaining notes are on the crystal's structure and ground state.", "The magnetic order is undecided, since the lowest states are too close to rank with confidence. The spins lie 7.1 Å or more apart and hardly couple, so they would be paramagnetic at all but the lowest temperatures."]}, "run_times": {"this_property": ["HSE06 single point with band energies (46 atoms, 8 k-points, bands at 4 k-points, spin-polarised): 93 s on 32 vCPUs (AMD EPYC).", "r²SCAN+U+rVV10 single point with independent-particle optics, 2 runs (46 atoms, 72 k-points, spin-polarised): 3.4 min (1 k-point for the optics, 88 empty bands) and 60 min (144 empty bands) on 16 vCPUs (AMD EPYC).", "Together these used 18 vCPU-hours."]}}